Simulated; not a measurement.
{"formula": "ZnIn2Te4", "space_group": "I-42m", "property": "electronic permittivity and Born charges", "method": {"name": "HSE06 perturbation theory, with the ions held, on the structure from r²SCAN+rVV10", "program": "dft", "known_error": "In our tests of HSE06 on 19 crystals without moments, the electronic permittivity was typically 2% from the measured one, and at worst 35% too low."}, "notes": ["The indices and the reflectance, at normal incidence, hold well below the gap and above the vibrations, and the polarisability is by Clausius and Mossotti's relation. A single permittivity is a mean over directions, and the single index and the reflectance follow from the mean electronic permittivity. The principal indices are listed lowest first, and the birefringence is their spread.", "Tensors have x along a and y in the plane of a and b, and a Born tensor is that of the atom at its site's listed position, with a row for each direction of the field.", "The structure's stability wasn't tested in HSE06.", "The values leave out spin–orbit coupling.", "The remaining notes are on the crystal's structure and ground state.", "Without spin–orbit coupling, a narrow gap in r²SCAN+rVV10 of a compound of Sb, Te, Hg or Tl can be too wide as well as too narrow.", "With spin–orbit coupling a gap in r²SCAN+rVV10 is usually too narrow, so it needn't be nearer the real one than the gap without."], "caution": "Some of these results are doubtful; see the notes after them.", "values": {"electronic_permittivity": 8.3, "refractive_index": 2.88, "principal_refractive_indices": [2.88, 2.88, 2.885], "birefringence": 0.005, "reflectance_below_the_gap": 0.235, "electronic_polarisability_Å3_per_formula_unit": 39.8, "electronic_permittivity_tensor": [[8.29, 0, 0], [0, 8.29, 0], [0, 0, 8.32]], "born_charges_e": [{"site": "Zn", "mean": 2.04, "tensor": [[1.93, 0, 0], [0, 1.93, 0], [0, 0, 2.26]]}, {"site": "In", "mean": 2.81, "tensor": [[2.9, -0.33, 0], [0.33, 2.9, 0], [0, 0, 2.62]]}, {"site": "Te", "mean": -1.91, "tensor": [[-1.93, 0.65, -0.38], [0.65, -1.93, -0.38], [-0.42, -0.42, -1.88]]}]}, "structure": {"cell": {"a": 6.195, "c": 12.246}, "sites": [["Zn", "2a", 0, 0, 0], ["In", "4d", 0, 0.5, 0.25], ["Te", "8i", 0.2363, 0.2363, 0.3927]], "relaxed_in": "r²SCAN+rVV10", "starting_structure": "a calculated one from the Alexandria database"}, "ground_state": {"method": "r²SCAN+rVV10", "program": "dft", "energy_above_hull_meV_per_atom": 0, "magnetic_order": "none"}, "notes_on_the_results": {"notes": ["Those differ slightly, which adds to the error of any difference between the runs, and can by itself fail a check.", "The field's first k-mesh was too coarse, so HSE06's response is from a finer one.", "Where the gap without exact exchange is narrow or closed, as it is here, HSE06's electronic permittivity can be far off."]}, "run_times": {"this_property": ["HSE06 single point (7 atoms, 32 k-points): 14 s on 16 vCPUs (AMD EPYC).", "HSE06 DFPT permittivity and Born charges with their ground state (7 atoms, 32 k-points): 9.7 min on 16 vCPUs (AMD EPYC).", "r²SCAN DFPT permittivity and Born charges with their ground state (7 atoms, 32 k-points): 5.7 min on 4 vCPUs (Intel Xeon).", "r²SCAN DFPT permittivity and Born charges with their ground state (7 atoms, 5×5×5 k-mesh, 7×7×7 k-mesh for the density and further k-points of its own for the field's response): 39 s on 16 vCPUs (AMD EPYC).", "HSE06 DFPT permittivity and Born charges with their ground state (7 atoms, 147 k-points, further k-points of its own for the field's response): 4.0 min on 32 vCPUs (AMD EPYC).", "Together these used 5.3 vCPU-hours."]}}